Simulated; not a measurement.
{"formula": "Am4Zr3O12", "space_group": "P-1", "property": "electric field gradients and quadrupole couplings", "method": {"name": "r²SCAN", "program": "dft", "known_error": "In our tests on 74 crystals, none a known magnet or with a U, 83 quadrupole couplings lay typically 10% from the measured ones, but small ones can be far off, and in four salts with nearly degenerate d orbitals Fe's Mössbauer splittings were mostly 1.6 to 3 times too large."}, "notes": ["The gradients are for atoms at rest. Vzz is the tensor's principal value of largest size. A coupling is the size of eQVzz/h, for the isotope's tabulated quadrupole moment Q (Stone, IAEA, INDC(NDS)-0833, 2021). A site's number counts its element's sites in the structure's order.", "Spin–orbit coupling is left out, which can move the gradients at and beside Am. In our tests it moved some heavy elements' by next to nothing, and Bi's in Bi₂Se₃ by over half.", "The gradients are those of the magnetic state, whose order, uneven filling of the orbitals or slight distortion can give a site a gradient or an asymmetry that the structure's symmetry forbids. Where it makes a site's atoms differ, the largest is given. An NQR line leaves out the hyperfine field of that order, which would split it.", "The remaining notes are on the crystal's structure and ground state.", "Nearly all the compounds of Am from which the hull is built are copies of like elements' compounds, so a missing competing phase is likelier than usual.", "A partly filled 5f shell has several states in r²SCAN, and a calculation can end in one that is up to 0.1 eV per atom above the lowest, with another gap and another ranking of the magnetic orders. In our tests against measurement, r²SCAN bound trivalent americium too weakly, by about 0.8 eV for each Am atom, and tetravalent by 0.4. So it can make americium divalent where it really isn't.", "The ground state's moments on americium are the spins alone, without the orbital moments that spin–orbit coupling brings. In trivalent americium, the usual kind, the orbital moment cancels the spin, so americium may really have no moment.", "r²SCAN puts the filled 5f levels of americium too high and the empty ones too low, so the real gap may be much wider than r²SCAN's, as it was by 1.5 to 2 eV in our tests of three dioxides.", "With spin–orbit coupling a gap in r²SCAN is usually too narrow, so it needn't be nearer the real one than the gap without.", "r²SCAN can choose the wrong magnetic order, or give one to a crystal that really has none."], "caution": "Some of these results are doubtful; see the notes after them.", "values": {"sites": {"Am1": {"Vzz_1e21_V_per_m2": null}, "Am2": {"Vzz_1e21_V_per_m2": null}, "Zr1": {"Vzz_1e21_V_per_m2": 13.3, "asymmetry": 0.56, "isotope": "91Zr", "quadrupole_coupling_size_MHz": 56.4, "highest_NQR_line_MHz": 16.1}, "Zr2": {"Vzz_1e21_V_per_m2": 9.77, "asymmetry": 0.83, "isotope": "91Zr", "quadrupole_coupling_size_MHz": 41.6, "highest_NQR_line_MHz": 11.3}, "O1": {"Vzz_1e21_V_per_m2": 2.14, "asymmetry": 0.52, "Vzz_axis": "at 67° to its shortest bond (to Zr)", "isotope": "17O", "quadrupole_coupling_size_MHz": 1.33, "highest_NQR_line_MHz": 0.38}, "O2": {"Vzz_1e21_V_per_m2": 1.36, "asymmetry": 0.48, "Vzz_axis": "at 34° to its shortest bond (to Zr)", "isotope": "17O", "quadrupole_coupling_size_MHz": 0.845, "highest_NQR_line_MHz": 0.243}, "O3": {"Vzz_1e21_V_per_m2": 1.83, "asymmetry": 0.3, "Vzz_axis": "at 18° to its shortest bond (to Zr)", "isotope": "17O", "quadrupole_coupling_size_MHz": 1.14, "highest_NQR_line_MHz": 0.335}, "O4": {"Vzz_1e21_V_per_m2": -1.72, "asymmetry": 0.86, "Vzz_axis": "at 25° to its shortest bond (to Zr)", "isotope": "17O", "quadrupole_coupling_size_MHz": 1.06, "highest_NQR_line_MHz": 0.288}, "O5": {"Vzz_1e21_V_per_m2": 0.84, "asymmetry": 0.69, "Vzz_axis": "at 65° to its shortest bond (to Zr)", "isotope": "17O", "quadrupole_coupling_size_MHz": 0.521, "highest_NQR_line_MHz": 0.145}, "O6": {"Vzz_1e21_V_per_m2": 1.56, "asymmetry": 0.84, "Vzz_axis": "at 74° to its shortest bond (to Zr)", "isotope": "17O", "quadrupole_coupling_size_MHz": 0.964, "highest_NQR_line_MHz": 0.262}}}, "structure": {"cell": {"a": 6.458, "b": 6.509, "c": 6.681, "alpha": 99.35, "beta": 97.77, "gamma": 100.09}, "sites": [["Am", "2i", 0.2954, 0.1351, 0.6007], ["Am", "2i", 0.3879, 0.7017, 0.8679], ["Zr", "1a", 0, 0, 0], ["Zr", "2i", 0.1498, 0.5979, 0.3289], ["O", "2i", 0.0036, 0.6823, 0.8723], ["O", "2i", 0.0762, 0.8976, 0.293], ["O", "2i", 0.168, 0.4364, 0.5761], ["O", "2i", 0.3091, 0.0591, 0.9394], ["O", "2i", 0.3992, 0.8111, 0.5603], ["O", "2i", 0.4125, 0.5868, 0.1847]], "relaxed_in": "r²SCAN", "starting_structure": "a guess, made by putting other elements into another crystal's structure, with its cell estimated from like compounds, by learned potentials and a fit to DFT's volumes"}, "ground_state": {"method": "r²SCAN", "program": "dft", "energy_above_hull_meV_per_atom": 15, "magnetic_order": "antiferromagnetic"}, "notes_on_the_results": {"notes": ["In 10²¹ V/m², Vzz comes out as −23.2 (asymmetry 0.09) at Am1 and −28.7 (asymmetry 0.53) at Am2. That isn't given as a value, since the f shell may be partly filled, and this calculation can't be relied on for which of its orbitals are filled.", "By Löwdin's projections, O1's p orbital along the axis of Vzz holds 1.64 electrons, and the two across it 1.67 each on average; O3's p orbital along the axis of Vzz holds 1.62 electrons, and the two across it 1.66 each on average; O4's p orbital along the axis of Vzz holds 1.65 electrons, and the two across it 1.64 each on average. These counts move charge from anions to cations, so they compare only between sites with like neighbours, and to about 0.03 electron. In our tests an imbalance of under 0.2 electron followed the gradient poorly.", "Where the asymmetry is near 1, Vzz's sign and axis say little.", "The remaining notes are on the crystal's structure and ground state.", "The ground state's band edges weren't searched for again with spin–orbit coupling, so its gap with that may be too wide."]}, "run_times": {"this_property": ["r²SCAN single point with electric field gradients (38 atoms, 90 k-points, spin-polarised): 36 s on 16 vCPUs (AMD EPYC).", "r²SCAN single point (38 atoms, 90 k-points, spin-polarised): 56 s on 16 vCPUs (AMD EPYC).", "Together these used 25 vCPU-minutes."]}}